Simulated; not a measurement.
{"series": "Core levels after adsorption of compounds of Mo on amorphous SiO₂ with 4.1 OH per nm²", "what_changes": "the ligands", "about": "These values are gathered from the members' own records, and the series may have further members that aren't given here. A pair of members is compared in the methods that have both. The methods disagree on it if two put it in opposite orders, each by more than any stated margin, and it's otherwise too close to tell if one is within that margin. Signs are counted likewise. A percentage is null where the mean size is within the margin. Agreement between methods doesn't show that they're right.", "quantities": [{"quantity": "Mo 3d5/2 binding energy from the clean face's vacuum level, in eV", "methods_and_checks": ["Plane-wave PAW DFT in VASP 6.6.1, as the difference of total energies with and without a core hole, corrected on a surface for the hole's periodic images. Each functional takes the same structure, which r²SCAN+rVV10 in our DFT code relaxed, mostly from a learned potential's proposal. Each element's binding energies are tied to one measured line, so the functionals' agreement on their size shows little, and it's their changes between members that test them. The runs have a frozen core, and on our test molecules r²SCAN's 2p shifts of Al, Si, P and S were on average 6 to 7% larger than all-electron PySCF's, by up to 0.6 eV, and some metals' were off by as large a share or more. A small shift whose initial- and final-state parts nearly cancel can be off by a larger one. A member with unlike atoms of an element gives the sort that its note names. Unless the quantity names an element, that atom can be of another element from one member to the next, as the one that binds comes first. Outside metals each face has its own zero, its vacuum level, so a change of binding energy between faces includes that of their potentials, and spectra wouldn't show it as it stands. Members can differ in their site and coverage, and their own records have the known errors."], "members": [{"member": "MoOCl4", "note": "3d5/2 of Mo in MoOCl4, bonded to O and 4 Cl, and to O of the surface; its own record has a doubt; its sort is unchecked against measurements. Its energy was slow to settle, probably as electrons drifted into a level that the hole pulls down, so every functional's value may include some or all of that transfer. Its values, but for PBEsol's, are from a second start, which stops sooner, with less transfer of electrons, and where a transfer is real the first may be the better.", "HSE06": 239.94, "PBEsol": 238.58}, {"member": "MoCl5", "note": "3d5/2 of Mo in MoCl5, bonded to 5 Cl, and to O of the surface; its own record has a doubt; its sort is unchecked against measurements", "r²SCAN": 238.51, "HSE06": 239.26}, {"member": "Mo(CO)6", "note": "", "r²SCAN": 234.33, "HSE06": 234.34, "PBEsol": 234.23}, {"member": "Mo(C6H6)2", "note": "3d5/2 of Mo in Mo(C6H6)2 (which has no bond to the surface), bonded to 12 C; its sort is unchecked against measurements", "r²SCAN": 232.64, "HSE06": 232.72, "PBEsol": 232.74}, {"member": "Mo(NMe2)4", "note": "3d5/2 of Mo in Mo(NMe2)4 (which has no bond to the surface), bonded to 4 N; its sort is unchecked against measurements", "r²SCAN": 234.18, "HSE06": 234.71, "PBEsol": 233.91}]}, {"quantity": "shift of the named atom's line from the free molecule's, in eV", "methods_and_checks": ["Plane-wave PAW DFT in VASP 6.6.1, as the difference of total energies with and without a core hole, corrected on a surface for the hole's periodic images. Each functional takes the same structure, which r²SCAN+rVV10 in our DFT code relaxed, mostly from a learned potential's proposal. Each element's binding energies are tied to one measured line, so the functionals' agreement on their size shows little, and it's their changes between members that test them. The runs have a frozen core, and on our test molecules r²SCAN's 2p shifts of Al, Si, P and S were on average 6 to 7% larger than all-electron PySCF's, by up to 0.6 eV, and some metals' were off by as large a share or more. A small shift whose initial- and final-state parts nearly cancel can be off by a larger one. A member with unlike atoms of an element gives the sort that its note names. Unless the quantity names an element, that atom can be of another element from one member to the next, as the one that binds comes first. Outside metals each face has its own zero, its vacuum level, so a change of binding energy between faces includes that of their potentials, and spectra wouldn't show it as it stands. Members can differ in their site and coverage, and their own records have the known errors."], "members": [{"member": "MoOCl4", "note": "3d5/2 of Mo in MoOCl4, bonded to O and 4 Cl, and to O of the surface; counted from free MoOCl4's Mo bonded to O and 4 Cl; its own record has a doubt; its sort is unchecked against measurements. Its energy was slow to settle, probably as electrons drifted into a level that the hole pulls down, so every functional's value may include some or all of that transfer. Its values, but for PBEsol's, are from a second start, which stops sooner, with less transfer of electrons, and where a transfer is real the first may be the better.", "HSE06": -0.85, "PBEsol": -0.95}, {"member": "Mo(CO)6", "note": "", "r²SCAN": -0.51, "HSE06": -0.51, "PBEsol": -0.56}, {"member": "Mo(C6H6)2", "note": "3d5/2 of Mo in Mo(C6H6)2 (which has no bond to the surface), bonded to 12 C; counted from free Mo(C6H6)2's Mo bonded to 12 C; its sort is unchecked against measurements", "r²SCAN": 0.22, "HSE06": 0.21, "PBEsol": 0.18}, {"member": "Mo(NMe2)4", "note": "3d5/2 of Mo in Mo(NMe2)4 (which has no bond to the surface), bonded to 4 N; counted from free Mo(NMe2)4's Mo bonded to 4 N; its sort is unchecked against measurements", "r²SCAN": 0.68, "HSE06": 0.69, "PBEsol": 0.64}]}, {"quantity": "Cl 2p3/2 binding energy from the clean face's vacuum level, in eV", "methods_and_checks": ["Plane-wave PAW DFT in VASP 6.6.1, as the difference of total energies with and without a core hole, corrected on a surface for the hole's periodic images. Each functional takes the same structure, which r²SCAN+rVV10 in our DFT code relaxed, mostly from a learned potential's proposal. Each element's binding energies are tied to one measured line, so the functionals' agreement on their size shows little, and it's their changes between members that test them. The runs have a frozen core, and on our test molecules r²SCAN's 2p shifts of Al, Si, P and S were on average 6 to 7% larger than all-electron PySCF's, by up to 0.6 eV, and some metals' were off by as large a share or more. A small shift whose initial- and final-state parts nearly cancel can be off by a larger one. A member with unlike atoms of an element gives the sort that its note names. Unless the quantity names an element, that atom can be of another element from one member to the next, as the one that binds comes first. Outside metals each face has its own zero, its vacuum level, so a change of binding energy between faces includes that of their potentials, and spectra wouldn't show it as it stands. Members can differ in their site and coverage, and their own records have the known errors."], "members": [{"member": "MoOCl4", "note": "2p3/2 of Cl in MoOCl4, bonded to Mo; its sort is unchecked against measurements", "r²SCAN": 204.78, "HSE06": 204.82, "PBEsol": 204.76}, {"member": "MoCl5", "note": "2p3/2 of Cl in MoCl5, bonded to Mo; its sort is unchecked against measurements", "r²SCAN": 204.9, "HSE06": 204.94}], "agreement": {"margin": 0.1, "all methods": {"on_each_member's_sign": {"agree": 2, "disagree": 0}, "on_each_pair's_order": {"agree": 1, "disagree": 0}}, "HSE06 against r²SCAN": {"on_each_member's_sign": {"agree": 2, "disagree": 0}, "on_each_pair's_order": {"agree": 1, "disagree": 0}, "mean_difference": 0.04, "mean_absolute_difference_as_percent_of_the_mean_size": 0.0, "mean_absolute_difference_in_changes_between_members_as_percent_of_their_mean_size": 0.0}}}, {"quantity": "O 1s binding energy from the clean face's vacuum level, in eV", "methods_and_checks": ["Plane-wave PAW DFT in VASP 6.6.1, as the difference of total energies with and without a core hole, corrected on a surface for the hole's periodic images. Each functional takes the same structure, which r²SCAN+rVV10 in our DFT code relaxed, mostly from a learned potential's proposal. Each element's binding energies are tied to one measured line, so the functionals' agreement on their size shows little, and it's their changes between members that test them. The runs have a frozen core, and on our test molecules r²SCAN's 2p shifts of Al, Si, P and S were on average 6 to 7% larger than all-electron PySCF's, by up to 0.6 eV, and some metals' were off by as large a share or more. A small shift whose initial- and final-state parts nearly cancel can be off by a larger one. A member with unlike atoms of an element gives the sort that its note names. Unless the quantity names an element, that atom can be of another element from one member to the next, as the one that binds comes first. Outside metals each face has its own zero, its vacuum level, so a change of binding energy between faces includes that of their potentials, and spectra wouldn't show it as it stands. Members can differ in their site and coverage, and their own records have the known errors."], "members": [{"member": "MoOCl4", "note": "1s of O in MoOCl4, bonded to Mo; its sort is unchecked against measurements", "r²SCAN": 537.98, "HSE06": 538.14, "PBEsol": 537.92}, {"member": "Mo(CO)6", "note": "", "r²SCAN": 539.19, "HSE06": 539.2, "PBEsol": 539.16}], "agreement": {"margin": 0.1, "all methods": {"on_each_member's_sign": {"agree": 2, "disagree": 0}, "on_each_pair's_order": {"agree": 1, "disagree": 0}}, "HSE06 against r²SCAN": {"on_each_member's_sign": {"agree": 2, "disagree": 0}, "on_each_pair's_order": {"agree": 1, "disagree": 0}, "mean_difference": 0.085, "mean_absolute_difference_as_percent_of_the_mean_size": 0.0, "mean_absolute_difference_in_changes_between_members_as_percent_of_their_mean_size": 12.4}, "PBEsol against r²SCAN": {"on_each_member's_sign": {"agree": 2, "disagree": 0}, "on_each_pair's_order": {"agree": 1, "disagree": 0}, "mean_difference": -0.045, "mean_absolute_difference_as_percent_of_the_mean_size": 0.0, "mean_absolute_difference_in_changes_between_members_as_percent_of_their_mean_size": 2.5}}}, {"quantity": "shift from the substrate's own line, of a surface atom that the species has changed, in eV", "methods_and_checks": ["Plane-wave PAW DFT in VASP 6.6.1, as the difference of total energies with and without a core hole, corrected on a surface for the hole's periodic images. Each functional takes the same structure, which r²SCAN+rVV10 in our DFT code relaxed, mostly from a learned potential's proposal. Each element's binding energies are tied to one measured line, so the functionals' agreement on their size shows little, and it's their changes between members that test them. The runs have a frozen core, and on our test molecules r²SCAN's 2p shifts of Al, Si, P and S were on average 6 to 7% larger than all-electron PySCF's, by up to 0.6 eV, and some metals' were off by as large a share or more. A small shift whose initial- and final-state parts nearly cancel can be off by a larger one. A member with unlike atoms of an element gives the sort that its note names. Unless the quantity names an element, that atom can be of another element from one member to the next, as the one that binds comes first. Outside metals each face has its own zero, its vacuum level, so a change of binding energy between faces includes that of their potentials, and spectra wouldn't show it as it stands. Members can differ in their site and coverage, and their own records have the known errors."], "members": [{"member": "MoOCl4", "note": "1s of surface O bonded to H and Si, and to Mo of the species; its sort is unchecked against measurements", "r²SCAN": 0.13, "HSE06": 0.19, "PBEsol": 0.11}, {"member": "MoCl5", "note": "1s of surface O bonded to H and Si, and to Mo of the species; its sort is unchecked against measurements", "r²SCAN": 0.57, "HSE06": 0.65}], "agreement": {"margin": 0.1, "all methods": {"on_each_member's_sign": {"agree": 2, "disagree": 0}, "on_each_pair's_order": {"agree": 1, "disagree": 0}}, "HSE06 against r²SCAN": {"on_each_member's_sign": {"agree": 2, "disagree": 0}, "on_each_pair's_order": {"agree": 1, "disagree": 0}, "mean_difference": 0.07, "mean_absolute_difference_as_percent_of_the_mean_size": 20.0, "mean_absolute_difference_in_changes_between_members_as_percent_of_their_mean_size": 4.5}}}, {"quantity": "C 1s binding energy from the clean face's vacuum level, in eV", "methods_and_checks": ["Plane-wave PAW DFT in VASP 6.6.1, as the difference of total energies with and without a core hole, corrected on a surface for the hole's periodic images. Each functional takes the same structure, which r²SCAN+rVV10 in our DFT code relaxed, mostly from a learned potential's proposal. Each element's binding energies are tied to one measured line, so the functionals' agreement on their size shows little, and it's their changes between members that test them. The runs have a frozen core, and on our test molecules r²SCAN's 2p shifts of Al, Si, P and S were on average 6 to 7% larger than all-electron PySCF's, by up to 0.6 eV, and some metals' were off by as large a share or more. A small shift whose initial- and final-state parts nearly cancel can be off by a larger one. A member with unlike atoms of an element gives the sort that its note names. Unless the quantity names an element, that atom can be of another element from one member to the next, as the one that binds comes first. Outside metals each face has its own zero, its vacuum level, so a change of binding energy between faces includes that of their potentials, and spectra wouldn't show it as it stands. Members can differ in their site and coverage, and their own records have the known errors."], "members": [{"member": "Mo(CO)6", "note": "", "r²SCAN": 292.79, "HSE06": 293.16, "PBEsol": 292.74}, {"member": "Mo(C6H6)2", "note": "1s of C in Mo(C6H6)2 (which has no bond to the surface), bonded to H, 2 C and Mo; its sort is unchecked against measurements", "r²SCAN": 290.06, "HSE06": 290.11, "PBEsol": 290.16}, {"member": "Mo(NMe2)4", "note": "1s of C in Mo(NMe2)4 (which has no bond to the surface), bonded to 3 H and N; its sort is unchecked against measurements", "r²SCAN": 290.87, "HSE06": 290.93, "PBEsol": 290.78}], "agreement": {"margin": 0.1, "all methods": {"on_each_member's_sign": {"agree": 3, "disagree": 0}, "on_each_pair's_order": {"agree": 3, "disagree": 0}}, "HSE06 against r²SCAN": {"on_each_member's_sign": {"agree": 3, "disagree": 0}, "on_each_pair's_order": {"agree": 3, "disagree": 0}, "mean_difference": 0.16, "mean_absolute_difference_as_percent_of_the_mean_size": 0.1, "mean_absolute_difference_in_changes_between_members_as_percent_of_their_mean_size": 11.7}, "PBEsol against r²SCAN": {"on_each_member's_sign": {"agree": 3, "disagree": 0}, "on_each_pair's_order": {"agree": 3, "disagree": 0}, "mean_difference": -0.0133, "mean_absolute_difference_as_percent_of_the_mean_size": 0.0, "mean_absolute_difference_in_changes_between_members_as_percent_of_their_mean_size": 7.0}}}]}